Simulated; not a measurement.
{"formula": "CsK2TiF6", "space_group": "P2_1/c", "property": "relaxed structure and formation energy", "method": {"name": "r²SCAN+U (U = 1.4 eV on Ti)", "program": "dft", "known_error": "On oxides and halides with a U in our tests, it missed measured formation enthalpies by 0.03 eV per atom and volumes by 1% on average. Its competing phases and elements may have used any of our builds. Put on one zero, their energies agreed within 0.13 meV per atom in nine of ten, but about one magnetic run in fifty ended in another state."}, "notes": ["The hull is built from a list of measured and predicted phases of these elements, in the same method. Most of those were relaxed by a learned potential and then loosely by DFT, which in a few left the potential's cell as it was.", "The energies of the metals with a U, and of O₂, F₂ and Cl₂, each have a shift that is fitted to measured formation enthalpies.", "In our tests on fluorides of Cr and Co, the method favoured the metal's higher valence by about 0.2 eV per metal atom, which bears on the energy above the hull.", "A label such as F1 counts that element's sites, in the structure's order.", "The formation energy is relative to bcc Cs, bcc K, Ti's fitted energy and F₂'s fitted energy.", "In our tests on five chlorides and bromides, the gap in r²SCAN with a U was up to 1.5 eV too narrow. We have tested no fluoride, whose gap may be several eV too narrow.", "r²SCAN+U can choose the wrong magnetic order, or give one to a crystal that really has none.", "A U can give moments to a compound with one d electron that really has none, as it does the metal SrVO₃, and VO₂, whose ions really pair."], "caution": "Some of these results are doubtful; see the notes after them.", "structure": {"cell": {"a": 6.233, "b": 6.789, "c": 10.773, "beta": 124.6}, "sites": [["Cs", "2a", 0, 0, 0], ["K", "4e", 0.218, 0.0284, 0.728], ["Ti", "2d", 0.5, 0, 0.5], ["F", "4e", 0.215, 0.1432, 0.4869], ["F", "4e", 0.2393, 0.7167, 0.8769], ["F", "4e", 0.4365, 0.1235, 0.3147]], "relaxed_in": "r²SCAN+U (U = 1.4 eV on Ti)", "before_relaxation": {"source": "a calculated one from the Alexandria database", "space_group": "P2_1/c", "cell": {"a": 6.316, "b": 6.825, "c": 11.019, "beta": 124.18}, "sites": [["Cs", "2a", 0, 0, 0], ["K", "4e", 0.2212, 0.0304, 0.7276], ["Ti", "2d", 0.5, 0, 0.5], ["F", "4e", 0.2078, 0.1432, 0.4801], ["F", "4e", 0.2561, 0.7242, 0.891], ["F", "4e", 0.4246, 0.1134, 0.3107]]}}, "values": {"formation_energy_eV_per_atom": -3.324, "energy_above_hull_meV_per_atom": 47, "band_gap_eV": 2.06, "gap_is_direct": false, "least_direct_gap_eV": 2.08, "density_g_per_cm3": 3.3, "volume_Å3_per_atom": 18.76, "magnetic_order": "ferromagnetic", "kind_of_order_is_decided_in_this_method": false, "net_moment_μB_per_formula_unit": 1.0, "dimensions_of_bonding": 3, "is_polar": false, "nearest_neighbours_Å": {"Ti–F": 1.96, "K–F": 2.61, "Cs–F": 2.81}, "neighbours": {"Cs": "6 F (2 at 2.81, 2 at 3.02 and 2 at 3.15 Å) [2 more F at 3.74 Å]", "K": "6 F at 2.61 to 2.72 Å", "Ti": "6 F (2 at 1.96, 2 at 1.99 and 2 at 2.03 Å) [TiF₆ octahedron, angles 86 to 94°]", "F1": "1 Ti at 1.96 Å, 2 K at 2.63 and 2.70 Å and 1 Cs at 2.81 Å", "F2": "1 Ti at 2.03 Å, 2 K at 2.61 and 2.72 Å and 1 Cs at 3.15 Å", "F3": "1 Ti at 1.99 Å, 2 K at 2.62 and 2.65 Å and 1 Cs at 3.02 Å"}, "shortest_distances_of_other_pairs_Å": {"K–Ti": 3.69, "Cs–K": 3.79}, "lowest_mixture_of_other_formulas": [{"formula": "K3TiF6", "space_group": "P2_1/c", "share_of_atoms": 0.5, "formation_energy_eV_per_atom": -3.361, "structure_is_by_analogy": true}, {"formula": "Cs2KTiF6", "space_group": "Immm", "share_of_atoms": 0.5, "formation_energy_eV_per_atom": -3.382, "structure_is_from": "the Materials Project"}], "energy_above_that_mixture_meV_per_atom": 47}, "notes_on_the_results": {"notes": ["DFT reaches this structure both by itself and after a learned potential has taken the relaxation's first steps. No distortion of lower symmetry was looked for, except any that an order of spins or orbitals brings, so the crystal may be unstable against one.", "The lowest orders that were compared lie within 1 meV per magnetic atom of each other, so in this method the crystal would order only below about 10 K, if at all, unless other pairs of spins couple more strongly.", "Another structure of this formula, one from the Materials Project in space group Immm, lies 67 meV per atom above the crystal.", "The magnetic order is undecided, since the lowest states are too close to rank with confidence.", "Occupations of the d shells' natural orbitals, out of 1 for each spin, with U = 1.4 eV on Ti: Ti, majority 0.99, 0.19, 0.17, 0.10, 0.09 and minority 0.18, 0.16, 0.09 × 2, 0.07.", "The electrons with a U may settle in several states, and this is the lowest that a search found in this cell.", "The band gap is indirect, from the zone-boundary point k = (0.5, 0, 0) to Γ. Both edges of the gap belong to the majority spin. The least direct gap within one spin lies at Γ. Here k is in the reciprocal axes of the conventional cell."]}, "run_times": {"relaxation_and_ground_state": ["The learned potential PET-MAD, first guess at the structure, which DFT may not use (20 atoms): 12 s on 4 vCPUs (AMD EPYC).", "r²SCAN+U single point, 11 runs (20 atoms): from 17 s (24 k-points, light settings) to 61 s (24 k-points, spin-polarised) on 4 vCPUs (Intel Xeon), summing to 7.4 min.", "r²SCAN+U single point, 11 runs (spin-polarised): from 9 s (40 atoms, 12 k-points, light settings) to 2.3 min (40 atoms, 60 k-points) on 16 vCPUs, summing to 7.9 min.", "r²SCAN+U search for the lowest filling of the orbitals, 3 runs (20 atoms, 8 k-points, spin-polarised, light settings): 35 s to 5.3 min each on 4 vCPUs (Intel Xeon), summing to 10 min.", "r²SCAN+U relaxation, 3 runs (20 atoms, 24 k-points, spin-polarised): from 20 s (4 steps) to 1.8 min (20 steps) on 16 vCPUs (Intel Xeon), summing to 2.5 min.", "r²SCAN+U single point with band energies, 2 runs (20 atoms, 120 k-points, spin-polarised): 30 s (bands at 20 k-points) and 55 s (bands at 79 k-points) on 16 vCPUs (Intel Xeon).", "Together these used 4.3 vCPU-hours."]}}